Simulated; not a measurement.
{"formula": "CuGa4Al", "space_group": "I4/mcm", "property": "plasma frequency and Fermi velocity", "method": {"name": "r²SCAN", "program": "The DFT code and BoltzTraP2 26.3.1", "known_error": "In our tests on 28 metals, its plasma frequencies missed the measured ones by 13% in the median and were mostly too high, most of all in the magnets Fe and FeSn, at 1.7 and 2.6 times the measured."}, "notes": ["BoltzTraP2 interpolated the bands from 1724 irreducible k-points. The sums over the Fermi surface are at 300 K, without spin–orbit coupling. The plasma frequency is Drude's, unscreened. All electrons are taken to have one mean free path λ, which isn't calculated. Correlations that make electrons heavier are left out."], "structure": {"cell": {"a": 6.253, "c": 10.068}, "sites": [["Cu", "4a", 0, 0, 0.25], ["Ga", "16l", 0.1498, 0.6498, 0.1387], ["Al", "4c", 0, 0, 0]], "relaxed_in": "r²SCAN", "starting_structure": "a calculated one from the Alexandria database"}, "values": {"plasma_frequency_eV": 6.87, "rms_fermi_velocity_1e5_m_per_s": 9.64, "resistivity_times_mean_free_path_1e-16_ohm_m2": 11.0, "lowest_plasma_frequency_eV": 6.14, "highest_plasma_frequency_eV": 8.13, "resistivity_times_mean_free_path_along_best_axis_1e-16_ohm_m2": 8.47, "resistivity_times_mean_free_path_along_worst_axis_1e-16_ohm_m2": 13.0}, "ground_state": {"method": "r²SCAN", "program": "dft", "energy_above_hull_meV_per_atom": 88, "magnetic_order": "none"}, "notes_on_the_results": {"notes": ["The plasma frequency is 6.14 eV in the ab plane and 8.13 along c, with a root mean square of 6.87. On their own k-mesh, these sums have 0.32 states per eV and atom at the Fermi level.", "The resistivity times λ is 13.0 × 10⁻¹⁶ Ω m² in the ab plane and 8.47 along c, with a harmonic mean of 11.0."]}, "run_times": {"this_property": ["r²SCAN single point with band energies (12 atoms, 245 k-points, bands at 50 k-points): 18 s on 4 vCPUs (AMD EPYC).", "r²SCAN single point with band energies, 9 runs (12 atoms, 245 k-points): from 10 s (bands at 105 k-points) to 45 s (bands at 320 k-points) on 16 vCPUs (AMD EPYC), summing to 3.7 min.", "BoltzTraP2, band interpolation and Boltzmann transport, 5 runs (12 atoms, 6 bands): from 24 s (288 irreducible k-points) to 62 s (1,724 irreducible k-points) on 4 vCPUs (AMD EPYC), summing to 2.8 min.", "Together these used 71 vCPU-minutes."]}}